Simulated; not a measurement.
{"formula": "HfTiPd14", "space_group": "P4/mmm", "property": "relaxed structure and formation energy", "method": {"name": "r²SCAN", "program": "dft", "known_error": "On alloys and other crystals with few anions or none in our tests, it missed measured formation enthalpies by 0.05 eV per atom and volumes by 1.5% on average. Its competing phases and elements may have used any of our builds. Put on one zero, their energies agreed within 0.13 meV per atom in nine of ten, but about one magnetic run in fifty ended in another state."}, "notes": ["A learned potential took the relaxation's first steps, and DFT finished it. No distortion of lower symmetry was looked for, except any that an order of spins or orbitals brings, so the crystal may be unstable against one.", "The values with spin–orbit coupling rest on a further run, with no atom moved. All the others leave it out.", "The hull is built from a list of measured and predicted phases of these elements, in the same method. Most of those were relaxed by a learned potential and then loosely by DFT, which in a few left the potential's cell as it was.", "In our tests the cohesive energies of 22 transition metals missed by 0.4 eV per atom on average, and a compound carries its elements' errors in proportion.", "The states at the Fermi level are averaged over about 0.1 eV.", "A label such as Pd1 counts that element's sites, in the structure's order.", "The formation energy is relative to hcp Hf, ω-Ti (lower in r²SCAN than its usual form) and fcc Pd (ferromagnetic in r²SCAN, unlike the real metal; the moments lower that metal by about 10 meV per Pd atom).", "Our list of phases has no other structure of this formula, so none was compared."], "structure": {"cell": {"a": 5.563, "c": 7.835}, "sites": [["Hf", "1a", 0, 0, 0], ["Ti", "1c", 0.5, 0.5, 0], ["Pd", "1b", 0, 0, 0.5], ["Pd", "1d", 0.5, 0.5, 0.5], ["Pd", "2e", 0, 0.5, 0.5], ["Pd", "2f", 0, 0.5, 0], ["Pd", "8r", 0.2523, 0.2523, 0.2449]], "relaxed_in": "r²SCAN", "before_relaxation": {"source": "a calculated one from the Alexandria database", "space_group": "P4/mmm", "cell": {"a": 5.63, "c": 7.861}, "sites": [["Hf", "1a", 0, 0, 0], ["Ti", "1c", 0.5, 0.5, 0], ["Pd", "1b", 0, 0, 0.5], ["Pd", "1d", 0.5, 0.5, 0.5], ["Pd", "2e", 0, 0.5, 0.5], ["Pd", "2f", 0, 0.5, 0], ["Pd", "8r", 0.2522, 0.2522, 0.2449]]}}, "values": {"formation_energy_eV_per_atom": -0.412, "energy_above_hull_meV_per_atom": 33, "cohesive_energy_eV_per_atom": 4.69, "band_gap_eV": 0.0, "states_at_fermi_level_per_eV_per_atom": 0.87, "unenhanced_sommerfeld_coefficient_mJ_per_K2_per_mol_of_atoms": 2.04, "density_g_per_cm3": 11.75, "volume_Å3_per_atom": 15.15, "magnetic_order": "none", "formation_energy_with_spin_orbit_eV_per_atom": -0.411, "band_gap_with_spin_orbit_eV": 0.0, "states_at_fermi_level_with_spin_orbit_per_eV_per_atom": 0.86, "dimensions_of_bonding": 3, "is_polar": false, "nearest_neighbours_Å": {"Ti–Pd": 2.73, "Pd–Pd": 2.75, "Hf–Pd": 2.76}, "neighbours": {"Hf": "12 Pd (8 at 2.76 and 4 at 2.78 Å) [cuboctahedron]", "Ti": "12 Pd (8 at 2.73 and 4 at 2.78 Å) [cuboctahedron]", "Pd1, Pd2 and Pd3": "12 Pd at 2.78 to 2.82 Å [cuboctahedron]", "Pd4": "8 Pd at 2.75 Å, 2 Hf at 2.78 Å and 2 Ti at 2.78 Å [cuboctahedron]", "Pd5": "1 Ti at 2.73 Å, 10 Pd at 2.75 to 2.82 Å and 1 Hf at 2.76 Å [cuboctahedron]"}, "shortest_distances_of_other_pairs_Å": {"Hf–Ti": 3.93}, "lowest_mixture_of_other_formulas": [{"formula": "TiPd8", "space_group": "I4/mmm", "share_of_atoms": 0.562, "formation_energy_eV_per_atom": -0.357, "structure_is_by_analogy": true}, {"formula": "HfPd5", "space_group": "Cmmm", "share_of_atoms": 0.25, "formation_energy_eV_per_atom": -0.64, "structure_is_from": "the Materials Project"}, {"formula": "HfPd8", "space_group": "I4/mmm", "share_of_atoms": 0.188, "formation_energy_eV_per_atom": -0.453, "structure_is_from": "Alexandria"}], "energy_above_that_mixture_meV_per_atom": 33}, "notes_on_the_results": {"notes": ["No lower state came from starting with parallel or opposed spins."]}, "run_times": {"relaxation_and_ground_state": ["The learned potential PET-MAD, first guess at the structure, which DFT may not use (16 atoms): 11 s on 4 vCPUs (AMD EPYC).", "r²SCAN single point, 17 runs (16 atoms): from 19 s (200 k-points, light settings) to 59 s (150 k-points, spin-polarised, light settings) on 4 vCPUs, summing to 11 min.", "r²SCAN single point, 4 runs: from 21 s to 53 s (both of those: 16 atoms, 150 k-points, spin-polarised, light settings) on 16 vCPUs (Intel Xeon), summing to 2.3 min.", "r²SCAN relaxation (16 atoms, 150 k-points, 5 steps): 10 s on 16 vCPUs (Intel Xeon).", "r²SCAN single point with band energies (16 atoms, 245 k-points, bands at 100 k-points): 28 s on 16 vCPUs (Intel Xeon).", "r²SCAN single point with density of states (16 atoms, 72 k-points, 576-point k-mesh for the density of states): 19 s on 16 vCPUs (Intel Xeon).", "r²SCAN+SOC single point with density of states (16 atoms, 72 k-points, 576-point k-mesh for the density of states): 48 s on 16 vCPUs (Intel Xeon).", "Together these used 1.8 vCPU-hours."]}}